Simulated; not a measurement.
{"formula": "MnB2", "space_group": "P6/mmm", "property": "the elastic constants, and the bulk, shear and Young's moduli, in a hybrid", "method": {"name": "small strains in a hybrid, starting from the crystal as relaxed in r²SCANh", "program": "dft", "run_in": "r²SCANh", "by_quantity": ["bulk modulus: r²SCANh, Hill's mean"], "in_general": "The crystal is strained slightly along each independent direction, in the hybrid that relaxed it and its own magnetic order. Each cell's atoms are relaxed on a coarse k-mesh, and r²SCAN's change of stress on a fine one corrects for that, except in a magnetic or correlated insulator, or where a strain nearly closes r²SCAN's gap. The moduli are Hill's means at 0 K. The DFT code relaxes the crystal and each strained cell's atoms, and gives the stresses. Our own scripts combine them and fit the constants.", "caveats": ["Those differ slightly, which adds to the error of any difference between the runs, and can by itself fail a check."]}, "caution": "Some of these results are doubtful; see the notes after them.", "values": {"bulk_modulus_in_GPa": 183, "shear_modulus_in_GPa": 163, "Young's_modulus_in_GPa": 377}, "structure": {"cell": {"a": 3.02, "c": 3.095}, "sites": [["Mn", "1a", 0, 0, 0], ["B", "2d", "1/3", "2/3", 0.5]], "relaxed_in": "r²SCANh", "starting_structure": "a measured one from the Crystallography Open Database"}, "notes_on_the_results": {"notes": ["The DFT code strained the relaxed crystal in r²SCANh. Its largest moment is 3.36 μB. Its stresses are corrected for a coarse k-mesh by runs of r²SCAN. r²SCAN has next to no gap there, so that correction is rough. With unscreened exchange a metal's shear constants may be further off. HSE06 is poor for d metals. In a magnetic alloy or element, r²SCANh has several states of the d orbitals, and one of lower symmetry may lie below this one. In our tests in HSE06 one did in four of eight such metals, by 0.04 to 0.21 eV per atom.", "Elastic constants in GPa (atoms relaxed under strains of about 2%, x along a and y in the plane of a and b): C₁₁ = 532, C₁₂ = 106, C₁₃ = 33.9, C₃₃ = 309, C₄₄ = 119.", "A polycrystal, by Hill's mean: bulk modulus 183 GPa, shear modulus 163 GPa, Young's modulus 377 GPa, Poisson's ratio 0.16.", "With 405 k-points on the coarse mesh in place of 256, the bulk and shear moduli are 178 and 161 GPa, and single strains' stiffnesses move by up to 6%.", "Held at the hybrid's lattice and not its own, and with its atoms relaxed, r²SCAN gives a bulk modulus of 170 GPa and a shear modulus of 149 GPa."], "on_the_method": {"caveats": ["The DFT code strained the relaxed crystal in r²SCANh. Its largest moment is 3.36 μB. Its stresses are corrected for a coarse k-mesh by runs of r²SCAN.", "With 405 k-points on the coarse mesh in place of 256, the bulk and shear moduli are 178 and 161 GPa, and single strains' stiffnesses move by up to 6%.", "r²SCAN has next to no gap there, so that correction is rough. With unscreened exchange a metal's shear constants may be further off. HSE06 is poor for d metals. In a magnetic alloy or element, r²SCANh has several states of the d orbitals, and one of lower symmetry may lie below this one. In our tests in HSE06 one did in four of eight such metals, by 0.04 to 0.21 eV per atom."]}}, "run_times": {"this_calculation": ["r²SCAN relaxation in a fixed cell for the elastic constants, 5 runs (6 atoms, 5,324 k-points, spin-polarised): from 9 s (1 step) to 50 s (3 steps) on 16 vCPUs, summing to 2.3 min.", "r²SCANh relaxation in a fixed cell for the elastic constants, 5 runs (6 atoms, 256 k-points, spin-polarised): from 28 s (1 step) to 4.3 min (3 steps) on 16 vCPUs, summing to 8.2 min.", "r²SCAN single point for the elastic constants, 9 runs (6 atoms, spin-polarised): from 3 s to 8 s (both of those: 405 k-points) on 4 vCPUs (AMD EPYC), summing to 53 s.", "r²SCAN single point for the elastic constants, 5 runs (6 atoms, 5,324 k-points, spin-polarised): 4 to 49 s each on 16 vCPUs, summing to 87 s.", "r²SCANh single point for the elastic constants, 3 runs (6 atoms, 405 k-points, spin-polarised): 8 to 32 s each on 16 vCPUs, summing to 51 s.", "r²SCANh single point for the elastic constants (6 atoms, 405 k-points, spin-polarised): 98 s on 16 vCPUs (Intel Xeon).", "Together these used 3.9 vCPU-hours."]}}